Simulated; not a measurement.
{"formula": "Sr5PtAg", "space_group": "P2_1/m", "property": "relaxed structure and formation energy", "method": {"name": "r²SCAN", "program": "our DFT code", "known_error": "On alloys and other crystals with few anions or none in our tests, it missed measured formation enthalpies by 0.05 eV per atom and volumes by 1.5% on average. Its competing phases and elements may have used any of our builds. Put on one zero, their energies agreed within 0.13 meV per atom in nine of ten, but about one magnetic run in fifty ended in another state."}, "notes": ["A learned potential took the relaxation's first steps, and DFT finished it. No distortion of lower symmetry was looked for, except any that an order of spins or orbitals brings, so the crystal may be unstable against one.", "The values with spin–orbit coupling rest on a further run, with no atom moved. All the others leave it out. In our tests on six compounds, our DFT code and VASP differed by 0.01 eV per atom on average in the coupling's effect on the formation energy.", "The hull is built from a list of measured and predicted phases of these elements, in the same method. Most of those were relaxed by a learned potential and then loosely by DFT, which in a few left the potential's cell as it was.", "In our tests the cohesive energies of 22 transition metals missed by 0.4 eV per atom on average, and a compound carries its elements' errors in proportion.", "The states at the Fermi level are averaged over about 0.1 eV.", "A label such as Sr1 counts that element's sites, in the structure's order.", "The formation energy is relative to fcc Sr (ferromagnetic in r²SCAN, unlike the real metal; the moments lower that metal by about 8 meV per Sr atom), fcc Pt and fcc Ag.", "Our list of phases has no other structure of this formula, so none was compared."], "values": {"formation_energy_eV_per_atom": -0.359, "energy_above_hull_meV_per_atom": 59, "cohesive_energy_eV_per_atom": 2.86, "band_gap_eV": 0.0, "states_at_fermi_level_per_eV_per_atom": 0.71, "unenhanced_sommerfeld_coefficient_mJ_per_K2_per_mol_of_atoms": 1.68, "density_g_per_cm3": 4.39, "volume_Å3_per_atom": 40.02, "magnetic_order": "none", "formation_energy_with_spin_orbit_eV_per_atom": -0.34, "band_gap_with_spin_orbit_eV": 0.0, "states_at_fermi_level_with_spin_orbit_per_eV_per_atom": 0.72, "dimensions_of_bonding": 3, "is_polar": false, "nearest_neighbours_Å": {"Sr–Pt": 3.06, "Sr–Ag": 3.24}, "neighbours": {"Sr1": "1 Pt at 3.24 Å, 2 Ag at 3.34 Å and 3 Sr (1 at 3.79 and 2 at 3.87 Å)", "Sr2": "2 Pt at 3.08 Å (97° apart), 7 Sr at 3.85 to 4.08 Å and 1 Ag at 3.86 Å", "Sr3": "1 Pt at 3.16 Å, 2 Ag at 3.47 Å and 5 Sr (1 at 3.79, 2 at 4.07 and 2 at 4.18 Å)", "Sr4": "3 Pt (2 at 3.06 and 1 at 3.16 Å) and 5 Sr (2 at 3.76, 1 at 3.85 and 2 at 3.87 Å)", "Sr5": "3 Ag (2 at 3.24 and 1 at 3.39 Å) and 8 Sr at 3.92 to 4.33 Å", "Pt": "7 Sr at 3.06 to 3.24 Å", "Ag": "8 Sr at 3.24 to 3.86 Å"}, "lowest_mixture_of_other_formulas": [{"formula": "Sr4Pt", "space_group": "Cmce", "share_of_atoms": 0.714, "formation_energy_eV_per_atom": -0.469, "structure_is_from": "Alexandria"}, {"formula": "SrAg", "space_group": "Pnma", "share_of_atoms": 0.286, "formation_energy_eV_per_atom": -0.289, "structure_is_from": "the Materials Project"}], "energy_above_that_mixture_meV_per_atom": 59}, "structure": {"cell": {"a": 8.666, "b": 4.599, "c": 14.067, "beta": 92.23}, "sites": [["Sr", "2e", 0.0665, 0.25, 0.1617], ["Sr", "2e", 0.3469, 0.25, 0.7823], ["Sr", "2e", 0.3613, 0.25, 0.3678], ["Sr", "2e", 0.6669, 0.25, 0.98], ["Sr", "2e", 0.8545, 0.25, 0.428], ["Pt", "2e", 0.439, 0.25, 0.1503], ["Ag", "2e", 0.9358, 0.25, 0.666]], "relaxed_in": "r²SCAN", "before_relaxation": {"source": "a calculated one from the Alexandria database", "space_group": "P2_1/m", "cell": {"a": 8.612, "b": 4.636, "c": 14.076, "beta": 92.4}, "sites": [["Sr", "2e", 0.0655, 0.25, 0.1607], ["Sr", "2e", 0.3455, 0.25, 0.781], ["Sr", "2e", 0.3627, 0.25, 0.3702], ["Sr", "2e", 0.6673, 0.25, 0.9812], ["Sr", "2e", 0.8547, 0.25, 0.4277], ["Pt", "2e", 0.4377, 0.25, 0.1517], ["Ag", "2e", 0.9354, 0.25, 0.6668]]}}, "notes_on_the_results": {"notes": ["No lower state came from starting with parallel or opposed spins."]}, "run_times": {"relaxation_and_ground_state": ["The learned potential PET-MAD, first guess at the structure, which DFT may not use (14 atoms): 14 s on 4 vCPUs (AMD EPYC).", "Our DFT code, r²SCAN single point, 2 runs (14 atoms): 26 s (60 k-points, light settings) and 1.7 min (24 k-points, spin-polarised) on 4 vCPUs (Intel Xeon).", "Our DFT code, r²SCAN single point, 11 runs (14 atoms, 60 k-points, spin-polarised, light settings): 16 s to 2.3 min each on 16 vCPUs, summing to 7.0 min.", "Our DFT code, r²SCAN relaxation, 2 runs (14 atoms): 16 s (72 k-points, 5 steps) and 32 s (162 k-points, 3 steps) on 16 vCPUs.", "Our DFT code, r²SCAN single point with band energies (14 atoms, 100 k-points, bands at 150 k-points): 13 s on 16 vCPUs (AMD EPYC).", "Our DFT code, r²SCAN single point with density of states (14 atoms, 32 k-points, 256-point k-mesh for the density of states): 16 s on 16 vCPUs (AMD EPYC).", "Our DFT code, r²SCAN+SOC single point with density of states (14 atoms, 32 k-points, 256-point k-mesh for the density of states): 49 s on 16 vCPUs (AMD EPYC).", "Together these used 2.6 vCPU-hours."]}}